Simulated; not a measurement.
{"formula": "Sr13Al14", "space_group": "C2/m", "property": "electric field gradients and quadrupole couplings", "method": {"name": "r²SCAN", "program": "dft", "known_error": "In our tests on 74 crystals, none a known magnet or with a U, 83 quadrupole couplings lay typically 10% from the measured ones, but small ones can be far off, and in four salts with nearly degenerate d orbitals Fe's Mössbauer splittings were mostly 1.6 to 3 times too large."}, "notes": ["The gradients are for atoms at rest. Vzz is the tensor's principal value of largest size. A coupling is the size of eQVzz/h, for the isotope's tabulated quadrupole moment Q (Stone, IAEA, INDC(NDS)-0833, 2021). A site's number counts its element's sites in the structure's order.", "The gradients are those of the magnetic state, whose order, uneven filling of the orbitals or slight distortion can give a site a gradient or an asymmetry that the structure's symmetry forbids. Where it makes a site's atoms differ, the largest is given. An NQR line leaves out the hyperfine field of that order, which would split it."], "caution": "Some of these results are doubtful; see the notes after them.", "values": {"sites": {"Sr1": {"Vzz_1e21_V_per_m2": -2.76, "asymmetry": 0.76, "isotope": "87Sr", "quadrupole_coupling_size_MHz": 20.4, "highest_NQR_line_MHz": 3.23}, "Sr2": {"Vzz_1e21_V_per_m2": -4.69, "asymmetry": 0.79, "isotope": "87Sr", "quadrupole_coupling_size_MHz": 34.6, "highest_NQR_line_MHz": 5.46}, "Sr3": {"Vzz_1e21_V_per_m2": -3.62, "asymmetry": 0.92, "isotope": "87Sr", "quadrupole_coupling_size_MHz": 26.7, "highest_NQR_line_MHz": 4.14}, "Sr4": {"Vzz_1e21_V_per_m2": 3.38, "asymmetry": 0.8, "isotope": "87Sr", "quadrupole_coupling_size_MHz": 25.0, "highest_NQR_line_MHz": 3.94}, "Sr5": {"Vzz_1e21_V_per_m2": -3.17, "asymmetry": 0.6, "isotope": "87Sr", "quadrupole_coupling_size_MHz": 23.4, "highest_NQR_line_MHz": 3.78}, "Al1": {"Vzz_1e21_V_per_m2": 0.26, "asymmetry": 0.52, "Vzz_axis": "at 90° to its shortest bond (to Al)", "isotope": "27Al", "quadrupole_coupling_size_MHz": 0.914, "highest_NQR_line_MHz": 0.262}, "Al2": {"Vzz_1e21_V_per_m2": 1.7, "asymmetry": 0.2, "Vzz_axis": "at 85° to its shortest bond (to Al)", "isotope": "27Al", "quadrupole_coupling_size_MHz": 6.03, "highest_NQR_line_MHz": 1.79}, "Al3": {"Vzz_1e21_V_per_m2": -1.99, "asymmetry": 0.2, "Vzz_axis": "at 87° to its shortest bond (to Al)", "isotope": "27Al", "quadrupole_coupling_size_MHz": 7.07, "highest_NQR_line_MHz": 2.1}, "Al4": {"Vzz_1e21_V_per_m2": 1.01, "asymmetry": 0.29, "Vzz_axis": "at 45° to its shortest bond (to Al)", "isotope": "27Al", "quadrupole_coupling_size_MHz": 3.59, "highest_NQR_line_MHz": 1.06}, "Al5": {"Vzz_1e21_V_per_m2": 1.05, "asymmetry": 0.01, "Vzz_axis": "towards a neighbouring Al", "isotope": "27Al", "quadrupole_coupling_size_MHz": 3.73, "highest_NQR_line_MHz": 1.12}, "Al6": {"Vzz_1e21_V_per_m2": -0.97, "asymmetry": 0.89, "Vzz_axis": "at 30° to its shortest bond (to Al)", "isotope": "27Al", "quadrupole_coupling_size_MHz": 3.44, "highest_NQR_line_MHz": 0.927}}}, "structure": {"cell": {"a": 16.344, "b": 10.233, "c": 10.195, "beta": 108.83}, "sites": [["Sr", "2a", 0, 0, 0], ["Sr", "4i", 0.1975, 0, 0.5843], ["Sr", "4i", 0.4972, 0, 0.3015], ["Sr", "8j", 0.1404, 0.2189, 0.2759], ["Sr", "8j", 0.1473, 0.2021, 0.868], ["Al", "4g", 0, 0.3642, 0], ["Al", "4h", 0, 0.2224, 0.5], ["Al", "4i", 0.0026, 0, 0.6498], ["Al", "4i", 0.267, 0, 0.1651], ["Al", "4i", 0.3443, 0, 0.9411], ["Al", "8j", 0.1546, 0.3684, 0.5844]], "relaxed_in": "r²SCAN", "starting_structure": "a guess, made by putting other elements into another crystal's structure, and relaxing or resizing it with learned potentials"}, "ground_state": {"method": "r²SCAN", "program": "dft", "energy_above_hull_meV_per_atom": 27, "magnetic_order": "ferromagnetic", "kind_of_order_is_decided_in_this_method": false}, "notes_on_the_results": {"notes": ["At Al1, a coarser mesh of k-points changes the gradient by 14%.", "By Löwdin's projections, Al2's p orbital along the axis of Vzz holds 0.69 electrons, and the two across it 0.79 each on average; Al3's p orbital along the axis of Vzz holds 0.97 electrons, and the two across it 0.72 each on average; Al5's p orbital along the axis of Vzz holds 0.71 electrons, and the two across it 0.82 each on average. These counts move charge from anions to cations, so they compare only between sites with like neighbours, and to about 0.03 electron. In our tests such counts followed large changes of a gradient, but not always those of about 10%.", "At Sr1, Sr2, Sr3, Sr4 and Sr5, a coarser mesh of k-points may change the gradient by up to a quarter, or by 0.04 × 10²¹ V/m² where it is small.", "Where the asymmetry is near 1, Vzz's sign and axis say little.", "The remaining notes are on the crystal's structure and ground state.", "The magnetic order is undecided, since a rougher run with opposed spins, which are slight within the atomic spheres, ended near or below parallel spins and wasn't followed up. DFT often gives a metal weak moments that the real one lacks, so this one's may not be real."]}, "run_times": {"this_property": ["r²SCAN single point with electric field gradients, 2 runs (27 atoms, spin-polarised): 71 s (75 k-points) and 2.1 min (144 k-points) on 16 vCPUs (AMD EPYC).", "r²SCAN single point (27 atoms, 5×5×5 k-mesh, spin-polarised): 85 s on 16 vCPUs (AMD EPYC).", "Together these used 76 vCPU-minutes."]}}